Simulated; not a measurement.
{"film": "amorphous In–Zn oxide (In:Zn = 1:2)", "defect": "one added H", "method": "Plane-wave PAW DFT in VASP 6.6.1, with the potentials In_d, Ga_d_GW, Zn, O and H, at 450 eV, in a periodic amorphous cell of about 72 metal atoms, made self-consistent at the one k-point (¼, ¼, ¼). Each run begins with a rough one in PBEsol, which in a charged cell gives a BRMIX warning, as it starts from neutral atoms. Every run is a single point at a structure that r²SCAN relaxed in our DFT code, in a cell that a learned potential had quenched. A defect's structure is a minimum from a search about one site. It needn't be the lowest there, nor its charge the stable one. The cell has one defect for about 100 O, and a uniform background cancels any charge. Its O are matched to the perfect film's by the least movement, which also names any vacant site, and a distance from the defect is from the nearest of that site and its H. r²SCAN and LAK are meta-GGAs, and HSE06 is a screened hybrid. A hyperfine coupling, as ESR or ENDOR sees it, is between the cell's one unpaired electron and a nucleus, with the atoms at rest, scalar relativity and no spin–orbit coupling. It has an isotropic (Fermi contact) part and a dipolar one, and its principal values include both. The core's polarisation is included for O, and left out for the metals. The nuclear g-factors are 5.586 for ¹H, −0.758 for ¹⁷O, 1.231 for ¹¹⁵In, 1.344 for ⁶⁹Ga and 0.350 for ⁶⁷Zn, from PySCF's table. An atom's spin is that within its own sphere, so the atoms' spins add up to less than one, and H's small sphere holds only about 37% of a neutral H atom's. The spread is the share of the atoms over which the spin lies, by the participation ratio of their spins' sizes. The pattern's standard deviation is that in field of all the ESR lines together, resolved splittings included, from the couplings of all the cell's In, Ga and H, taken as those isotopes, over all directions, at a g of 2 and in a much greater field. It isn't one line's width, and where one nucleus gives most of it, ESR may see separate lines. In, Ga and Zn count as bonded to O within 2.65, 2.35 and 2.5 Å, and to H within 2.45, 2.2 and 2.25, and H to O within 1.3.", "film's_making": "The film is modelled by 7 cubic, periodic and stoichiometric cells of 156 atoms, with no surface and no hydrogen of their own. A learned potential cooled each from a melt, at 10 K/ps from 1,900 to 700 K, at no pressure. 1 more of this film's cells was dropped for beginning to crystallise. r²SCAN relaxed the cells to zero pressure, though a cube keeps a shear stress of about 1 GPa, and aged them: it put a vacancy (neutral, and +2) or a proton at each O, or a hydride beside each metal atom, relaxed, undid that and relaxed again, and kept any form that was over 0.04 eV lower with no O–O or metal–metal bond. A wider search can still find lower ones. A sputtered or ALD film isn't made so, and its structure may differ.", "known_errors": "Such a form is almost never the stable one, and many sites have none. Of about 2,100, 99% lay over the mean of the two neighbouring charges in HSE06, and a neutral H atom by 1.7 to 3.2 eV. In eight small radicals in r²SCAN, each element's largest principal values were on average within 3% of those of PySCF with all electrons. In another, whose spin lies in a p orbital of O, r²SCAN's isotropic part there was 50% too large, and HSE06's 4%. At a Zn with spin in its d shell, the core's term that is left out can exceed the isotropic coupling. In six defects' cells in r²SCAN, four k-points moved the largest isotropic coupling by at most 3%, though in three the gap closed, so a larger cell, which wasn't tried, might not hold the electron so. LAK's and HSE06's values are at r²SCAN's structure, and would differ at their own. No second code has repeated a film.", "lab_check": "Against the largest principal values at ten nuclei, of interstitial Zn in ZnSe, H in CaF₂, muonium in MgO and the radicals ZnH, GaO and InO, HSE06's median miss was 5%, with eight within 30%, which passes our bars of 15% and three quarters. r²SCAN's was 5%, and LAK's 6%. But the only Ga and In among them, in GaO and InO, were 46 and 68% too small in HSE06, 30 and 44% in r²SCAN, and 10 and 12% in LAK. We found no measured coupling of a vacancy, or in a film.", "series": "Hyperfine couplings: added H atoms in amorphous In–Zn oxide (In:Zn = 1:2)", "cell": {"name": "cell 5, site 111", "atoms_with_no_defect": "In24 Zn48 O84", "side_Å": 12.48, "film's_density_g/cm³": 6.17}, "charge": "0", "hydrogen_is": "H on metal", "about_this_form": ["This form is a minimum in r²SCAN, but not in HSE06. Relaxing it in HSE06 in our DFT code led to another structure, with a move of 1.1 Å and a formation energy about 1.9 eV lower, whose highest electron lies in the conduction band. All values here, HSE06's included, are at r²SCAN's structure."], "electrons": "one fewer than O²⁻, OH⁻, H⁻ and H₂ need, as with a neutral H atom or a hole on O", "spin's_spread": {"r²SCAN": 0.063, "LAK": 0.063, "HSE06": 0.05}, "atom_with_the_most_spin_in_its_sphere": {"r²SCAN": "O 82", "LAK": "O 82", "HSE06": "H 156"}, "nuclei,_which_are_any_H_and_the_atoms_with_the_most_spin_or_contact_density": [{"nucleus": "¹H of atom 156", "neighbours_(and_how_many_O_each_metal_has)": "Zn at 1.70 Å (4 O), In at 1.96 Å (4 O); nearest O at 2.17 and 2.39 Å", "spin_in_s,_p_and_d": {"r²SCAN": "0.146 0.001 0.000", "LAK": "0.144 0.001 0.000", "HSE06": "0.179 0.000 0.000"}, "isotropic_coupling_MHz": {"HSE06": 689}, "principal_values_MHz": {"HSE06": [687, 688, 693]}}, {"nucleus": "¹⁷O of atom 82", "neighbours_(and_how_many_O_each_metal_has)": "Zn at 1.99 Å (4 O), Zn at 1.99 Å (4 O), Zn at 1.99 Å (4 O), In at 2.28 Å (6 O); H at 2.17 Å", "from_the_defect_Å": 2.17, "in_the_perfect_film": "Zn at 1.93 Å (4 O), Zn at 1.96 Å (4 O), Zn at 2.10 Å (5 O), In at 2.21 Å (6 O)", "moved_from_there_Å": 0.26, "spin_in_s,_p_and_d": {"r²SCAN": "0.005 0.142 0.000", "LAK": "0.005 0.151 0.000", "HSE06": "0.006 0.167 0.000"}, "isotropic_coupling_MHz": {"HSE06": -37}, "principal_values_MHz": {"HSE06": [-5, -5, -100]}}, {"nucleus": "¹⁷O of atom 126", "neighbours_(and_how_many_O_each_metal_has)": "Zn at 1.92 Å (4 O), In at 2.06 Å (4 O), In at 2.16 Å (6 O), Zn at 2.22 Å (5 O)", "from_the_defect_Å": 2.39, "in_the_perfect_film": "Zn at 1.92 Å (4 O), In at 2.01 Å (4 O), In at 2.08 Å (6 O)", "moved_from_there_Å": 0.85, "spin_in_s,_p_and_d": {"r²SCAN": "0.003 0.101 0.000", "LAK": "0.003 0.102 0.000", "HSE06": "0.003 0.110 0.000"}, "isotropic_coupling_MHz": {"HSE06": -19.9}, "principal_values_MHz": {"HSE06": [1.3, 1.4, -62.4]}}, {"nucleus": "⁶⁷Zn of atom 50", "neighbours": "O at 1.90, 1.93, 1.99 and 2.14 Å; H at 1.70 Å; nearest metal Zn at 3.02 Å", "from_the_defect_Å": 1.7, "in_the_perfect_film": "O at 1.90, 1.93, 1.93 and 2.06 Å; nearest metal Zn at 2.91 Å", "moved_from_there_Å": 0.14, "spin_in_s,_p_and_d": {"r²SCAN": "-0.011 -0.009 0.086", "LAK": "-0.012 -0.011 0.094", "HSE06": "-0.013 -0.009 0.079"}, "isotropic_coupling_MHz": {"HSE06": -56.7}, "principal_values_MHz": {"HSE06": [-40.7, -57.3, -72.0]}}, {"nucleus": "¹¹⁵In of atom 8", "from_the_defect_Å": 1.96, "in_the_perfect_film": "O at 2.01, 2.06, 2.06 and 2.08 Å; nearest metal Zn at 2.88 Å", "moved_from_there_Å": 0.05, "spin_in_s,_p_and_d": {"r²SCAN": "-0.007 0.002 0.020", "LAK": "-0.006 0.001 0.019", "HSE06": "-0.010 0.001 0.022"}, "isotropic_coupling_MHz": {"HSE06": -295}, "principal_values_MHz": {"HSE06": [-258, -308, -321]}}, {"nucleus": "¹¹⁵In of atom 9", "neighbours": "O at 2.11, 2.14, 2.16, 2.20, 2.22 and 2.28 Å; nearest metal Zn at 2.92 Å", "from_the_defect_Å": 2.82, "in_the_perfect_film": "O at 2.08, 2.10, 2.15, 2.21, 2.22 and 2.31 Å; nearest metal Zn at 3.00 Å", "moved_from_there_Å": 0.11, "spin_in_s,_p_and_d": {"r²SCAN": "-0.001 -0.002 -0.001", "LAK": "-0.002 -0.002 -0.001", "HSE06": "-0.002 -0.002 -0.001"}, "isotropic_coupling_MHz": {"HSE06": -43.8}, "principal_values_MHz": {"HSE06": [-43.2, -43.6, -44.6]}}, {"nucleus": "⁶⁷Zn of atom 68", "neighbours": "O at 1.97, 1.97, 1.99 and 2.01 Å; nearest metal Zn at 2.75 Å", "from_the_defect_Å": 2.27, "in_the_perfect_film": "O at 1.96, 1.96, 2.00 and 2.05 Å; nearest metal Zn at 2.71 Å", "moved_from_there_Å": 0.13, "spin_in_s,_p_and_d": {"r²SCAN": "-0.002 -0.003 0.006", "LAK": "-0.003 -0.003 0.006", "HSE06": "-0.003 -0.003 0.005"}, "isotropic_coupling_MHz": {"HSE06": -12.2}, "principal_values_MHz": {"HSE06": [-11.0, -12.1, -13.5]}}], "ESR_pattern's_standard_deviation_mT": {"whole": {"r²SCAN": 24.3, "LAK": 22.3, "HSE06": 33.4}, "without_the_nucleus_that_adds_most": {"r²SCAN": 11.7, "LAK": 11.9, "HSE06": 13.7}}, "run_times": ["r²SCAN single point with spin, and hyperfine couplings, in VASP (157 atoms): 1,498 s on 16 vCPUs (Intel Xeon).", "LAK single point with spin, and hyperfine couplings, in VASP (157 atoms): 1,978 s on 16 vCPUs (Intel Xeon).", "HSE06 single point with spin, and hyperfine couplings, in VASP (157 atoms): 3,917 s on 32 vCPUs (Intel Xeon)."]}